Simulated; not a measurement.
{"subject": "Diffusion of B as an interstitial, or on a site beside an interstitial Si atom, at charge 0, along the Σ9 (114)[1-10] symmetric tilt boundary of Si (diamond)", "series": ["Interstitials diffusing along the Σ9 (114)[1-10] symmetric tilt boundary of Si (diamond), in which the moving element or its charge changes", "Diffusion of B as an interstitial, or on a site beside an interstitial Si atom, at charge 0, along grain boundaries of Si (diamond), in which the boundary changes"], "method": "Plane-wave PAW r²SCAN, at a cutoff of 300 eV, with no spin–orbit coupling, zero-point energy, tunnelling or entropy. The periodic cell has 384 sites and one defect, 15.4 Å from its images. Its size is fixed, as are the atoms at its second boundary, 15.8 Å away. The perfect crystal's cell has 216 sites, and meshes that are about as dense. A learned potential proposed the defect's forms and the hops between them, some of several atoms at once, within about 4.5 Å of the boundary. An optimiser of ours then relaxed on r²SCAN's forces the forms that might be lowest, and the forms and saddles of the lowest routes, aiming at 0.03 eV/Å, on 2 k-points and with a Gaussian smearing of 0.01 eV. It passed by those of the host's hops that the potential, corrected by the case's DFT results, put about 0.3 eV or more under their route's top. Hops in which atoms pass from site to site in a ring round the cell were left out. Each relaxed hop was traced from end to end, in steps that move no atom by more than about 0.7 Å, so a short one may have no points but its ends and its top. No frequencies were calculated. Each energy is a single point on 2 k-points, with a search for lower electronic states, extrapolated from a smearing of 0.01 eV. In the hybrids that search is the program's lighter one. The other methods are such single points on r²SCAN's deciding structures, on 2 k-points, scaled to their own volume of Si: HSE06 (300 eV, lengths × 0.999), DD-PBE0 (300 eV, lengths × 1.0024) and PBEsol (300 eV, lengths × 0.9978). Lengths, charges and moments are r²SCAN's. DD-PBE0 is a dielectric-dependent hybrid, whose share of exact exchange, 0.085, is one over r²SCAN's electronic permittivity of the host. Levels are means over the k-points, counted from the perfect crystal's valence edge. One with little share near the defect is the host's. A route is a chain of hops that carries B on without end, at least partly along the named direction, and its migration barrier is its highest point over that defect's lowest form. A guest and its vacancy or extra atom travel together, within about half the cell's width, so routes on which they part are left out. Each migration barrier counts from the lowest state in its own cell, so where the boundary binds the mover it can have a higher one than the crystal and still carry more.", "known_errors": "In random cases with a gap, a second search, twice as hard and on another potential, changed the easiest direction's value by 0.14 eV on average (10% of the mean value), and by over 0.1 eV in 2 of 12, and the other direction's by 0.05 eV on average (3% of the mean value), and by over 0.1 eV in 1 of 10. In tests, mostly of metals' grain boundaries, a new search in a cell of about twice the area changed the easiest direction's value by 0.15 eV on average (8% of the mean value), and by over 0.1 eV in 7 of 12, and the other direction's by 0.13 eV on average (6% of the mean value), and by over 0.1 eV in 3 of 11. One ordered boundary or interface at 0 K isn't a real one, which is more disordered and has many routes.", "lab_check": "Too few measurements could be compared to pass or fail our migration barriers in semiconductors. The mean error of r²SCAN was 1.39 eV for 5 activation energies of guests in polycrystalline Si, two of them of one guest (51% of their size, with 4 of ours too low). A dopant's measured one includes the cost of forming the defect that carries it, which a migration barrier doesn't. Counted instead from the dopant on its site, as we did only afterwards, As's two values are 30 and 33% too low.", "clean_boundary": {"method": "r²SCAN", "crystal": "diamond", "sigma": 9, "disorientation_deg": 38.94, "energy_J_m2": 0.45, "excess_volume_A": 0.36, "work_of_separation_J_m2": 2.78, "roomiest_hole_radius_A": 2.93, "roomiest_hole_radius_in_the_bulk_A": 2.36, "repeat_in_coincidence_cells": 2, "found_by": "A search of 5,952 trials on interatomic potentials, ranked by the learned PET-MAD, varied the grains' slide, the boundary's number of atoms and its repeat, at the crystal's composition. r²SCAN relaxed the lowest candidates, and this is the lowest of those that ended soundly, or the simplest that ties with it."}, "gap_of_the_perfect_crystal_eV": {"r²SCAN": 0.77, "HSE06": 1.13, "DD-PBE0": 0.99, "PBEsol": 0.47}, "doubts": ["Some of these results are doubtful; see the notes after them."], "in_the_perfect_crystal": [{"defect": "B as an interstitial, or on a site beside an interstitial Si atom", "searched": {"PET-MAD": {"starts": 104, "forms": 9, "paths": 348}, "r²SCAN": {"forms": 4, "paths": 3, "further_tops_looked_at": 17}}, "forms": [{"form": "A", "B": {"neighbours_A": {"Si": [2.02, 2.09, 2.24, 2.25, 2.25]}, "next_atom_beyond_those_A": 3.74, "Voronoi_volume_A3": 14.6, "from_the_nearest_Si_site_A": 0.06, "Bader_charge_e": -1.57, "moment_muB": 0.0}, "Si_atom_farthest_off_a_site": {"neighbours_A": {"B": [2.02]}, "next_atom_beyond_those_A": 2.5, "Voronoi_volume_A3": 14.7, "from_the_nearest_Si_site_A": 1.96}, "B_to_that_A": 2.02, "host_atoms_well_off_their_sites": 1, "levels": {"r²SCAN": {"highest_filled": {"eV": 0.93, "share_near_the_defect": 0.15}, "lowest_empty": {"eV": 1.0, "share_near_the_defect": 0.19}}, "HSE06": {"highest_filled": {"eV": 1.29, "share_near_the_defect": 0.16}, "lowest_empty": {"eV": 1.36, "share_near_the_defect": 0.18}}}, "over_the_lowest_form_eV": {"r²SCAN": 0.0}}, {"form": "B", "B": {"neighbours_A": {"Si": [1.85, 1.94, 1.94]}, "next_atom_beyond_those_A": 3.24, "Voronoi_volume_A3": 16.5, "from_the_nearest_Si_site_A": 1.16, "Bader_charge_e": -2.13, "moment_muB": 0.32}, "levels": {"r²SCAN": {"highest_filled": {"eV": 0.52, "share_near_the_defect": 0.42}, "lowest_empty": {"eV": 0.77, "share_near_the_defect": 0.3}, "cell_moment_muB": 1.0}}, "over_the_lowest_form_eV": {"r²SCAN": 0.09}}, {"form": "C", "B": {"neighbours_A": {"Si": [2.19, 2.19, 2.19, 2.31, 2.31, 2.31]}, "next_atom_beyond_those_A": 3.33, "Voronoi_volume_A3": 14.3, "from_the_nearest_Si_site_A": 2.23, "Bader_charge_e": -0.76, "moment_muB": 0.28}, "levels": {"r²SCAN": {"highest_filled": {"eV": 0.09, "share_near_the_defect": 0.41}, "lowest_empty": {"eV": 0.71, "share_near_the_defect": 0.33}, "cell_moment_muB": 1.0}}, "over_the_lowest_form_eV": {"r²SCAN": 0.19}}], "main_hops": [{"hop": 1, "between_forms": ["B", "A"], "atoms_that_move_A": [["Si", 1.66], ["B", 1.13]], "B_at_the_top": {"neighbours_A": {"Si": [1.92, 1.97, 2.04]}, "next_atom_beyond_those_A": 2.77, "Voronoi_volume_A3": 17.5, "Bader_charge_e": -1.81, "moment_muB": 0.12}, "levels": {"r²SCAN": {"highest_filled": {"eV": 0.24, "share_near_the_defect": 0.54}, "lowest_empty": {"eV": 0.6, "share_near_the_defect": 0.49}, "cell_moment_muB": 1.0}}, "top_over_its_two_ends_eV": {"r²SCAN": [0.11, 0.2]}, "top_over_the_lowest_form_eV": {"r²SCAN": 0.2}}, {"hop": 2, "between_forms": ["B", "C"], "atoms_that_move_A": [["B", 1.37]], "B_at_the_top": {"neighbours_A": {"Si": [1.98, 2.01, 2.01]}, "next_atom_beyond_those_A": 2.58, "Voronoi_volume_A3": 14.7, "moment_muB": 0.3}, "levels": {"r²SCAN": {"highest_filled": {"eV": 0.08, "share_near_the_defect": 0.49}, "lowest_empty": {"eV": 0.77, "share_near_the_defect": 0.31}, "cell_moment_muB": 1.0}, "HSE06": {"highest_filled": {"eV": 0.22, "share_near_the_defect": 0.51}, "lowest_empty": {"eV": 1.11, "share_near_the_defect": 0.33}, "cell_moment_muB": 1.0}}, "top_over_its_two_ends_eV": {"r²SCAN": [0.18, 0.08]}, "top_over_the_lowest_form_eV": {"r²SCAN": 0.27}}], "lowest_route_in_any_direction": {"hops_in_a_repeat": 4, "repeat_A": 3.85, "highest_hop": 2, "migration_barrier_eV": {"r²SCAN": 0.27, "HSE06": 0.32, "DD-PBE0": 0.39, "PBEsol": 0.73}}}], "at_the_boundary": [{"defect": "B as an interstitial, or on a site beside an interstitial Si atom", "searched": {"PET-MAD": {"starts": 335, "forms": 306, "paths": 657}, "r²SCAN": {"forms": 70, "paths": 32, "further_tops_looked_at": 42}}, "forms": [{"form": "A", "B": {"height_A": 2.76, "neighbours_A": {"Si": [1.96, 2.04, 2.04, 2.04]}, "next_atom_beyond_those_A": 3.41, "Voronoi_volume_A3": 15.4, "from_the_nearest_Si_site_A": 0.45, "moment_muB": 0.05}, "Si_atom_farthest_off_a_site": {"height_A": 2.71, "neighbours_A": {"Si": [2.33, 2.34, 2.36, 2.37]}, "next_atom_beyond_those_A": 3.43, "Voronoi_volume_A3": 21.3, "from_the_nearest_Si_site_A": 1.21}, "B_to_that_A": 4.11, "host_atoms_well_off_their_sites": 2, "levels": {"r²SCAN": {"highest_filled": {"eV": -0.02, "share_near_the_defect": 0.43}, "lowest_empty": {"eV": 0.6, "share_near_the_defect": 0.42}, "cell_moment_muB": 1.0}, "HSE06": {"highest_filled": {"eV": 0.07, "share_near_the_defect": 0.46}, "lowest_empty": {"eV": 0.89, "share_near_the_defect": 0.44}, "cell_moment_muB": 1.0}}, "over_the_lowest_form_eV": {"r²SCAN": 0.0}}, {"form": "B", "B": {"height_A": 2.55, "neighbours_A": {"Si": [1.95, 2.03, 2.04, 2.08]}, "next_atom_beyond_those_A": 3.62, "Voronoi_volume_A3": 16.7, "from_the_nearest_Si_site_A": 0.76, "moment_muB": 0.03}, "Si_atom_farthest_off_a_site": {"height_A": 1.97, "neighbours_A": {"B": [1.95], "Si": [2.31, 2.48, 2.58]}, "next_atom_beyond_those_A": 2.82, "Voronoi_volume_A3": 19.6, "from_the_nearest_Si_site_A": 1.28}, "B_to_that_A": 1.95, "host_atoms_well_off_their_sites": 1, "levels": {"r²SCAN": {"highest_filled": {"eV": -0.11, "share_near_the_defect": 0.48}, "lowest_empty": {"eV": 0.53, "share_near_the_defect": 0.5}, "cell_moment_muB": 1.0}, "HSE06": {"highest_filled": {"eV": -0.05, "share_near_the_defect": 0.5}, "lowest_empty": {"eV": 0.84, "share_near_the_defect": 0.51}, "cell_moment_muB": 1.0}}, "over_the_lowest_form_eV": {"r²SCAN": 0.01}}, {"form": "C", "B": {"height_A": 0.8, "neighbours_A": {"Si": [2.09, 2.13, 2.14, 2.14, 2.21]}, "next_atom_beyond_those_A": 3.7, "Voronoi_volume_A3": 13.9, "from_the_nearest_Si_site_A": 0.08, "moment_muB": 0.04}, "Si_atom_farthest_off_a_site": {"height_A": 1.82, "neighbours_A": {"B": [2.14], "Si": [2.47, 2.54, 2.72, 2.84, 2.88]}, "next_atom_beyond_those_A": 3.17, "Voronoi_volume_A3": 20.3, "from_the_nearest_Si_site_A": 2.19}, "B_to_that_A": 2.14, "host_atoms_well_off_their_sites": 1, "levels": {"r²SCAN": {"highest_filled": {"eV": 0.25, "share_near_the_defect": 0.49}, "lowest_empty": {"eV": 0.86, "share_near_the_defect": 0.37}, "cell_moment_muB": 1.0}}, "over_the_lowest_form_eV": {"r²SCAN": 0.05}}, {"form": "D", "B": {"height_A": 0.02, "neighbours_A": {"Si": [2.03, 2.06, 2.11, 2.13]}, "next_atom_beyond_those_A": 3.27, "Voronoi_volume_A3": 17.4, "from_the_nearest_Si_site_A": 0.58, "moment_muB": 0.21}, "Si_atom_farthest_off_a_site": {"height_A": 1.69, "neighbours_A": {"B": [2.03], "Si": [2.39, 2.58, 2.65]}, "next_atom_beyond_those_A": 3.05, "Voronoi_volume_A3": 22.9, "from_the_nearest_Si_site_A": 1.61}, "B_to_that_A": 2.03, "host_atoms_well_off_their_sites": 1, "levels": {"r²SCAN": {"highest_filled": {"eV": -0.11, "share_near_the_defect": 0.46}, "lowest_empty": {"eV": 0.35, "share_near_the_defect": 0.52}, "cell_moment_muB": 1.0}}, "over_the_lowest_form_eV": {"r²SCAN": 0.29}}, {"form": "E", "B": {"height_A": 1.24, "neighbours_A": {"Si": [1.94, 1.99, 2.0]}, "next_atom_beyond_those_A": 3.22, "Voronoi_volume_A3": 20.2, "from_the_nearest_Si_site_A": 0.94, "moment_muB": 0.05}, "Si_atom_farthest_off_a_site": {"height_A": 0.41, "neighbours_A": {"B": [1.94], "Si": [2.32, 2.32]}, "next_atom_beyond_those_A": 2.78, "Voronoi_volume_A3": 23.5, "from_the_nearest_Si_site_A": 1.06}, "B_to_that_A": 1.94, "host_atoms_well_off_their_sites": 1, "levels": {"r²SCAN": {"highest_filled": {"eV": 0.22, "share_near_the_defect": 0.51}, "lowest_empty": {"eV": 0.84, "share_near_the_defect": 0.51}, "cell_moment_muB": 1.0}}, "over_the_lowest_form_eV": {"r²SCAN": 0.46}}], "main_hops": [{"hop": 1, "between_forms": ["D", "E"], "atoms_that_move_A": [["Si", 2.49], ["B", 1.42]], "B_at_the_top": {"height_A": 0.91, "neighbours_A": {"Si": [1.89, 1.96, 2.08]}, "next_atom_beyond_those_A": 2.95, "Voronoi_volume_A3": 17.9, "moment_muB": 0.11}, "levels": {"r²SCAN": {"highest_filled": {"eV": -0.02, "share_near_the_defect": 0.54}, "lowest_empty": {"eV": 0.5, "share_near_the_defect": 0.55}, "cell_moment_muB": 1.0}, "HSE06": {"highest_filled": {"eV": 0.02, "share_near_the_defect": 0.55}, "lowest_empty": {"eV": 0.83, "share_near_the_defect": 0.56}, "cell_moment_muB": 1.0}}, "top_over_its_two_ends_eV": {"r²SCAN": [0.99, 0.82]}, "top_over_the_lowest_form_eV": {"r²SCAN": 1.28}}], "lowest_route_along_[1-10]": {"hops_in_a_repeat": 15, "repeat_A": {"[1-10]": 7.7, "[22-1]": 0.0}, "highest_hop": 1, "migration_barrier_eV": {"r²SCAN": 1.28, "HSE06": 1.33, "DD-PBE0": 1.3, "PBEsol": 1.46}}, "lowest_route_along_[22-1]": "None was finished."}], "result": {"in the perfect crystal": {"migration_barrier_eV": {"r²SCAN": 0.27, "HSE06": 0.32, "DD-PBE0": 0.39, "PBEsol": 0.73}}, "along [1-10]": {"migration_barrier_eV": {"r²SCAN": 1.28, "HSE06": 1.33, "DD-PBE0": 1.3, "PBEsol": 1.46}}, "segregation_energy_eV_negative_if_bound": {"r²SCAN": -1.26, "HSE06": -1.33, "DD-PBE0": -1.17, "PBEsol": -0.78}, "easiest_top_over_the_lowest_state_in_the_perfect_crystal_eV": {"r²SCAN": 0.02, "HSE06": 0.0, "DD-PBE0": 0.13, "PBEsol": 0.68}, "easiest_direction_less_the_perfect_crystal_eV": {"r²SCAN": 1.01, "HSE06": 1.01, "DD-PBE0": 0.91, "PBEsol": 0.73}, "agreement": "The methods agree on the sign. In r²SCAN, HSE06, DD-PBE0 and PBEsol the migration barrier is higher along the boundary. They span 0.28 eV, or 28% of the largest.", "with_the_segregation_energy_counted": {"about": "That difference plus the segregation energy is the change in the activation energy of the flux that this defect carries, while it's dilute and in equilibrium with the perfect crystal. A strongly bound one soon fills its sites, and then gains less. Another defect may carry more.", "easiest_direction_less_the_perfect_crystal_eV": {"r²SCAN": -0.25, "HSE06": -0.32, "DD-PBE0": -0.26, "PBEsol": -0.05}, "agreement": "In r²SCAN, HSE06 and DD-PBE0 that flux has a lower activation energy along the boundary. In PBEsol the difference is within 0.05 eV of zero. They span 0.27 eV, or 84% of the largest."}, "log10_rates": {"about": "The common logarithm of (kT/h) exp(−E/kT), per second, with that migration barrier as E. The prefactor is assumed, and entropies and correlation are left out, so it may be off by a few powers of ten. It's for a defect that is already there.", "at_400_C": {"easiest direction": {"r²SCAN": 3.6, "HSE06": 3.2, "DD-PBE0": 3.4, "PBEsol": 2.2, "spread": 1.4}, "perfect crystal": {"r²SCAN": 11.1, "HSE06": 10.8, "DD-PBE0": 10.2, "PBEsol": 7.7, "spread": 3.4}}, "at_1000_C": {"easiest direction": {"r²SCAN": 8.4, "HSE06": 8.2, "DD-PBE0": 8.3, "PBEsol": 7.6, "spread": 0.8}, "perfect crystal": {"r²SCAN": 12.4, "HSE06": 12.2, "DD-PBE0": 11.9, "PBEsol": 10.5, "spread": 1.9}}}}, "structures": {"of": "B as an interstitial, or on a site beside an interstitial Si atom, at the boundary, relaxed in r²SCAN", "cell_A": [[15.3986, 0.0, 0.0], [-3.8497, 16.3327, 0.0], [0.0, 0.0, 31.509]], "boundary_at_z_A": 15.75, "symbols": "Si Si Si Si Si Si Si Si Si Si Si Si Si Si Si Si Si Si Si Si Si Si Si Si Si Si Si Si Si Si Si Si Si Si Si Si Si Si Si Si Si Si Si Si Si Si Si Si Si Si Si Si Si Si Si Si Si Si Si Si Si Si Si Si Si Si Si Si Si Si Si Si Si Si Si Si Si Si Si Si Si Si Si Si Si Si Si Si Si Si Si Si Si Si Si Si Si Si Si Si Si Si Si Si Si Si Si Si Si Si Si Si Si Si Si Si Si Si Si Si Si Si Si Si Si Si Si Si Si Si Si Si Si Si Si Si Si Si Si Si Si Si Si Si Si Si Si Si Si Si Si Si Si Si Si Si Si Si Si Si Si Si Si Si Si Si Si Si Si Si Si Si Si Si Si Si Si Si Si Si Si Si Si Si Si Si Si Si Si Si Si Si Si Si Si Si Si Si Si Si Si Si Si Si Si Si Si Si Si Si Si Si Si Si Si Si Si Si Si Si Si Si Si Si Si Si Si Si Si Si Si Si Si Si Si Si Si Si Si Si Si Si Si Si Si Si Si Si Si Si Si Si Si Si Si Si Si Si Si Si Si Si Si Si Si Si Si Si Si Si Si Si Si Si Si Si Si Si Si Si Si Si Si Si Si Si Si Si Si Si Si Si Si Si Si Si Si Si Si Si Si Si Si Si Si Si Si Si Si Si Si Si Si Si Si Si Si Si Si Si Si Si Si Si Si Si Si Si Si Si Si Si Si Si Si Si Si Si Si Si Si Si Si Si Si Si Si Si Si Si Si Si Si Si Si Si Si Si Si Si Si Si Si Si Si Si Si Si Si Si Si Si Si Si Si Si Si Si Si Si Si Si Si Si B", "lowest_form_A": [[3.85, 13.32, 0.49], [5.77, 9.19, 0.57], [1.87, 0.39, 0.6], [7.72, 13.39, 0.62], [9.62, 9.08, 0.72], [7.7, 3.83, 0.72], [3.85, 3.81, 0.73], [5.84, 0.43, 0.75], [3.9, 7.77, 0.75], [7.65, 7.78, 0.76], [5.75, 12.93, 1.84], [9.66, 12.9, 1.84], [5.78, 5.6, 29.63], [1.91, 5.6, 29.64], [3.81, 11.79, 30.14], [5.81, 10.52, 30.17], [9.56, 10.42, 30.26], [7.72, 11.92, 30.29], [3.84, 5.83, 30.94], [7.69, 5.84, 30.95], [3.8, 15.6, 31.25], [7.76, 15.66, 31.42], [1.91, 2.66, 31.47], [5.79, 2.66, 31.49], [11.55, 13.32, 0.49], [13.47, 9.19, 0.57], [9.57, 0.39, 0.6], [15.42, 13.39, 0.62], [17.32, 9.08, 0.72], [15.4, 3.83, 0.72], [11.55, 3.81, 0.73], [13.54, 0.43, 0.75], [11.6, 7.77, 0.75], [15.35, 7.78, 0.76], [13.45, 12.93, 1.84], [17.36, 12.9, 1.84], [13.48, 5.6, 29.63], [9.61, 5.6, 29.64], [11.51, 11.79, 30.14], [13.51, 10.52, 30.17], [17.26, 10.42, 30.26], [15.42, 11.92, 30.29], [11.54, 5.83, 30.94], [15.39, 5.84, 30.95], [11.5, 15.6, 31.25], [15.46, 15.66, 31.42], [9.61, 2.66, 31.47], [13.49, 2.66, 31.49], [5.78, 10.66, 2.47], [9.64, 10.64, 2.53], [4.56, 6.74, 2.75], [7.0, 6.75, 2.75], [1.27, 0.19, 2.95], [7.66, 4.5, 2.98], [3.91, 4.48, 3.0], [6.5, 0.19, 3.02], [9.73, 14.33, 3.71], [5.72, 14.35, 3.72], [7.69, 10.3, 3.8], [3.88, 10.28, 3.82], [1.92, 3.99, 4.2], [5.81, 3.85, 4.26], [7.64, 8.09, 4.54], [3.92, 8.06, 4.55], [1.89, 1.66, 4.77], [5.86, 1.58, 4.86], [7.73, 13.99, 4.95], [3.86, 13.86, 5.09], [7.71, 11.73, 5.66], [1.93, 7.54, 5.66], [3.87, 11.63, 5.75], [5.79, 7.6, 5.86], [3.86, 1.18, 6.06], [1.92, 5.26, 6.21], [5.82, 5.25, 6.21], [7.75, 1.21, 6.22], [7.73, 15.3, 6.9], [3.86, 15.29, 6.96], [9.61, 11.21, 6.98], [5.82, 11.22, 6.99], [3.87, 4.8, 7.43], [7.71, 4.82, 7.55], [9.62, 8.93, 7.58], [5.81, 8.98, 7.7], [3.87, 2.52, 8.04], [7.72, 2.55, 8.15], [5.82, 14.82, 8.2], [9.62, 14.86, 8.27], [3.85, 8.51, 8.86], [7.73, 8.48, 8.9], [9.61, 12.58, 8.92], [5.81, 12.57, 8.93], [3.89, 6.19, 9.31], [1.98, 2.09, 9.38], [5.77, 2.09, 9.4], [7.7, 6.21, 9.5], [5.81, 16.18, 10.1], [3.86, 12.18, 10.2], [9.63, 16.22, 10.24], [7.71, 12.08, 10.26], [2.02, 5.8, 10.65], [5.72, 5.7, 10.71], [3.84, 9.89, 10.77], [7.72, 9.75, 10.85], [2.0, 3.55, 11.23], [5.77, 3.42, 11.34], [3.92, 15.79, 11.47], [7.66, 15.76, 11.51], [5.73, 9.3, 12.04], [9.69, 9.29, 12.07], [3.86, 13.54, 12.16], [7.69, 13.5, 12.17], [7.79, 3.1, 12.52], [5.08, 7.06, 12.54], [2.63, 7.07, 12.55], [3.82, 3.05, 12.63], [0.72, 0.91, 13.24], [3.19, 0.87, 13.33], [9.64, 13.04, 13.41], [5.77, 13.02, 13.45], [5.75, 10.7, 13.9], [9.64, 10.73, 13.88], [7.72, 4.55, 14.4], [5.73, 5.88, 14.47], [1.98, 5.91, 14.52], [3.84, 4.44, 14.57], [7.7, 10.52, 15.18], [3.84, 10.47, 15.23], [7.74, 0.72, 15.5], [3.79, 0.66, 15.67], [9.64, 13.66, 15.71], [5.74, 13.65, 15.76], [7.69, 3.01, 16.25], [5.71, 7.21, 16.46], [9.68, 15.93, 16.36], [3.83, 2.93, 16.39], [3.84, 12.46, 16.52], [1.89, 7.24, 16.48], [7.7, 12.53, 16.48], [5.7, 15.89, 16.5], [7.74, 8.53, 16.44], [3.78, 8.65, 16.72], [5.79, 3.39, 17.6], [1.88, 3.43, 17.6], [5.77, 5.66, 18.27], [1.9, 5.69, 18.28], [8.2, 9.66, 18.46], [5.97, 8.99, 18.41], [10.29, 16.14, 18.71], [3.86, 11.58, 18.72], [7.7, 11.93, 18.77], [5.05, 16.12, 18.77], [1.82, 2.0, 19.47], [5.84, 1.97, 19.48], [3.84, 6.08, 19.56], [7.7, 6.02, 19.57], [9.66, 12.42, 20.0], [5.7, 12.37, 19.97], [3.82, 8.36, 20.12], [7.67, 8.24, 20.28], [9.68, 14.72, 20.56], [5.68, 14.67, 20.56], [3.82, 2.35, 20.7], [7.69, 2.46, 20.84], [3.83, 4.63, 21.41], [9.63, 8.78, 21.49], [7.69, 4.69, 21.5], [5.7, 8.76, 21.49], [7.67, 15.14, 21.81], [9.64, 11.09, 21.97], [5.74, 11.07, 21.96], [3.81, 15.09, 21.95], [3.83, 1.03, 22.65], [7.69, 1.02, 22.7], [1.93, 5.12, 22.74], [5.73, 5.1, 22.73], [7.68, 11.53, 23.18], [3.83, 11.49, 23.29], [1.93, 7.4, 23.32], [5.74, 7.36, 23.36], [7.67, 13.8, 23.78], [3.82, 13.77, 23.9], [5.74, 1.5, 23.94], [1.94, 1.48, 24.03], [7.68, 7.82, 24.59], [3.84, 7.86, 24.62], [1.94, 3.76, 24.67], [5.74, 3.75, 24.66], [7.66, 10.14, 25.06], [9.57, 14.23, 25.13], [5.78, 14.23, 25.14], [3.85, 10.11, 25.24], [5.74, 0.15, 25.85], [7.68, 4.16, 25.94], [1.92, 0.1, 25.99], [3.84, 4.24, 26.0], [9.53, 10.53, 26.4], [5.83, 10.63, 26.44], [7.68, 6.44, 26.5], [3.83, 6.58, 26.58], [9.55, 12.78, 26.97], [5.78, 12.91, 27.09], [7.62, 0.53, 27.22], [3.89, 0.55, 27.26], [5.81, 7.04, 27.79], [1.86, 7.02, 27.81], [7.68, 2.79, 27.9], [3.85, 2.82, 27.91], [3.74, 13.24, 28.27], [6.46, 9.27, 28.28], [8.91, 9.26, 28.3], [7.74, 13.29, 28.37], [10.84, 15.41, 28.99], [8.36, 15.46, 29.08], [1.91, 3.29, 29.17], [5.77, 3.29, 29.18], [13.47, 10.66, 2.47], [17.34, 10.64, 2.53], [12.26, 6.74, 2.75], [14.7, 6.75, 2.75], [8.97, 0.19, 2.95], [15.36, 4.5, 2.98], [11.61, 4.48, 3.0], [14.2, 0.19, 3.02], [17.43, 14.33, 3.71], [13.42, 14.35, 3.72], [15.39, 10.3, 3.8], [11.58, 10.28, 3.82], [9.62, 3.99, 4.2], [13.51, 3.85, 4.26], [15.34, 8.09, 4.54], [11.62, 8.06, 4.55], [9.59, 1.66, 4.77], [13.56, 1.58, 4.86], [15.43, 13.99, 4.95], [11.56, 13.86, 5.09], [15.41, 11.73, 5.66], [9.63, 7.54, 5.66], [11.57, 11.63, 5.75], [13.49, 7.6, 5.86], [11.56, 1.17, 6.06], [9.61, 5.25, 6.21], [13.52, 5.25, 6.21], [15.45, 1.21, 6.22], [15.42, 15.3, 6.9], [11.56, 15.29, 6.96], [17.31, 11.21, 6.98], [13.52, 11.22, 6.99], [11.57, 4.79, 7.42], [15.41, 4.82, 7.55], [17.32, 8.93, 7.58], [13.51, 8.98, 7.7], [11.57, 2.52, 8.04], [15.43, 2.55, 8.15], [13.52, 14.82, 8.2], [17.32, 14.86, 8.27], [11.55, 8.51, 8.86], [15.43, 8.48, 8.9], [17.31, 12.58, 8.92], [13.51, 12.57, 8.93], [11.59, 6.18, 9.3], [9.67, 2.09, 9.38], [13.47, 2.08, 9.39], [15.4, 6.21, 9.5], [13.52, 16.18, 10.11], [11.56, 12.17, 10.19], [17.33, 16.23, 10.24], [15.42, 12.09, 10.26], [9.72, 5.79, 10.64], [13.42, 5.69, 10.69], [11.55, 9.88, 10.77], [15.42, 9.76, 10.85], [9.69, 3.55, 11.23], [13.48, 3.41, 11.33], [11.62, 15.79, 11.47], [15.37, 15.78, 11.52], [13.43, 9.29, 12.04], [17.39, 9.3, 12.07], [11.57, 13.54, 12.15], [15.41, 13.51, 12.18], [15.51, 3.09, 12.52], [12.79, 7.05, 12.52], [10.34, 7.06, 12.53], [11.52, 3.01, 12.6], [8.41, 0.92, 13.24], [10.88, 0.85, 13.32], [17.34, 13.03, 13.44], [13.48, 13.03, 13.43], [13.47, 10.72, 13.88], [17.34, 10.72, 13.9], [15.44, 4.53, 14.38], [13.43, 5.8, 14.42], [9.71, 5.84, 14.46], [11.56, 4.37, 14.52], [15.39, 10.5, 15.19], [11.55, 10.48, 15.2], [15.45, 0.72, 15.5], [11.48, 0.65, 15.66], [17.34, 13.64, 15.74], [13.46, 13.66, 15.74], [15.4, 3.01, 16.25], [13.45, 7.13, 16.32], [17.38, 15.93, 16.36], [11.54, 2.92, 16.37], [11.55, 12.49, 16.48], [9.66, 7.16, 16.41], [15.39, 12.51, 16.49], [13.41, 15.9, 16.51], [15.32, 8.55, 16.51], [11.58, 8.55, 16.52], [13.49, 3.4, 17.59], [9.59, 3.41, 17.59], [13.47, 5.67, 18.23], [9.62, 5.67, 18.27], [14.66, 9.59, 18.51], [12.21, 9.58, 18.52], [17.98, 16.12, 18.71], [11.57, 11.83, 18.74], [15.33, 11.84, 18.76], [12.76, 16.14, 18.78], [9.53, 1.98, 19.47], [13.54, 1.98, 19.48], [11.56, 6.02, 19.56], [15.36, 6.04, 19.58], [17.34, 12.31, 19.94], [13.43, 12.48, 20.02], [11.58, 8.24, 20.3], [15.3, 8.26, 20.3], [17.36, 14.64, 20.51], [13.39, 14.75, 20.61], [11.52, 2.33, 20.71], [15.39, 2.47, 20.85], [11.53, 4.6, 21.42], [17.29, 8.78, 21.41], [15.38, 4.7, 21.5], [13.43, 8.73, 21.61], [15.4, 15.15, 21.81], [17.32, 11.07, 21.96], [13.43, 11.08, 21.97], [11.53, 15.14, 22.0], [11.51, 1.01, 22.65], [15.4, 1.06, 22.73], [9.64, 5.11, 22.74], [13.43, 5.1, 22.75], [15.38, 11.53, 23.18], [11.54, 11.51, 23.32], [9.64, 7.39, 23.38], [13.44, 7.34, 23.45], [15.37, 13.81, 23.78], [11.53, 13.78, 23.91], [13.43, 1.5, 23.95], [9.62, 1.46, 24.03], [15.4, 7.82, 24.61], [11.53, 7.85, 24.68], [9.63, 3.74, 24.67], [13.43, 3.75, 24.68], [15.36, 10.14, 25.06], [17.27, 14.23, 25.12], [13.48, 14.24, 25.15], [11.55, 10.12, 25.26], [13.43, 0.15, 25.86], [15.38, 4.15, 25.94], [9.62, 0.1, 25.98], [11.53, 4.24, 26.01], [17.23, 10.53, 26.4], [13.54, 10.63, 26.45], [15.4, 6.44, 26.51], [11.52, 6.56, 26.62], [17.25, 12.78, 26.97], [13.48, 12.91, 27.09], [15.32, 0.54, 27.22], [11.58, 0.55, 27.26], [13.52, 7.03, 27.8], [9.55, 7.03, 27.81], [15.38, 2.79, 27.9], [11.54, 2.81, 27.92], [11.44, 13.24, 28.27], [14.16, 9.27, 28.28], [16.62, 9.26, 28.3], [15.44, 13.29, 28.37], [18.54, 15.42, 28.99], [16.07, 15.47, 29.08], [9.61, 3.29, 29.17], [13.47, 3.29, 29.18], [4.1, 9.57, 18.51]], "top_of_the_easiest_route_A": [[3.85, 13.32, 0.49], [5.77, 9.19, 0.57], [1.87, 0.39, 0.6], [7.72, 13.39, 0.62], [9.62, 9.08, 0.72], [7.7, 3.83, 0.72], [3.85, 3.81, 0.73], [5.84, 0.43, 0.75], [3.9, 7.77, 0.75], [7.65, 7.78, 0.76], [5.75, 12.93, 1.84], [9.66, 12.9, 1.84], [5.78, 5.6, 29.63], [1.91, 5.6, 29.64], [3.81, 11.79, 30.14], [5.81, 10.52, 30.17], [9.56, 10.42, 30.26], [7.72, 11.92, 30.29], [3.84, 5.83, 30.94], [7.69, 5.84, 30.95], [3.8, 15.6, 31.25], [7.76, 15.66, 31.42], [1.91, 2.66, 31.47], [5.79, 2.66, 31.49], [11.55, 13.32, 0.49], [13.47, 9.19, 0.57], [9.57, 0.39, 0.6], [15.42, 13.39, 0.62], [17.32, 9.08, 0.72], [15.4, 3.83, 0.72], [11.55, 3.81, 0.73], [13.54, 0.43, 0.75], [11.6, 7.77, 0.75], [15.35, 7.78, 0.76], [13.45, 12.93, 1.84], [17.36, 12.9, 1.84], [13.48, 5.6, 29.63], [9.61, 5.6, 29.64], [11.51, 11.79, 30.14], [13.51, 10.52, 30.17], [17.26, 10.42, 30.26], [15.42, 11.92, 30.29], [11.54, 5.83, 30.94], [15.39, 5.84, 30.95], [11.5, 15.6, 31.25], [15.46, 15.66, 31.42], [9.61, 2.66, 31.47], [13.49, 2.66, 31.49], [5.77, 10.66, 2.47], [9.63, 10.64, 2.53], [4.55, 6.74, 2.75], [6.99, 6.75, 2.75], [1.26, 0.2, 2.95], [7.66, 4.5, 2.98], [3.9, 4.48, 3.0], [6.49, 0.19, 3.02], [9.72, 14.33, 3.71], [5.71, 14.35, 3.72], [7.68, 10.3, 3.8], [3.87, 10.28, 3.82], [1.91, 3.99, 4.2], [5.8, 3.85, 4.26], [7.64, 8.09, 4.53], [3.91, 8.06, 4.54], [1.88, 1.66, 4.77], [5.85, 1.58, 4.85], [7.72, 13.99, 4.95], [3.85, 13.86, 5.08], [7.7, 11.73, 5.66], [1.91, 7.54, 5.66], [3.86, 11.63, 5.74], [5.78, 7.6, 5.85], [3.84, 1.17, 6.06], [1.9, 5.26, 6.2], [5.8, 5.25, 6.21], [7.73, 1.21, 6.21], [7.71, 15.3, 6.9], [3.84, 15.29, 6.95], [9.6, 11.21, 6.98], [5.8, 11.22, 6.99], [3.85, 4.8, 7.42], [7.7, 4.83, 7.55], [9.61, 8.93, 7.58], [5.79, 8.98, 7.69], [3.85, 2.52, 8.03], [7.71, 2.55, 8.15], [5.8, 14.82, 8.18], [9.61, 14.86, 8.27], [3.83, 8.51, 8.85], [7.71, 8.48, 8.89], [9.6, 12.58, 8.92], [5.8, 12.57, 8.92], [3.86, 6.18, 9.3], [1.96, 2.09, 9.38], [5.75, 2.09, 9.39], [7.68, 6.22, 9.49], [5.78, 16.18, 10.08], [3.84, 12.17, 10.18], [9.61, 16.23, 10.24], [7.7, 12.08, 10.25], [2.0, 5.79, 10.65], [5.69, 5.7, 10.68], [3.82, 9.88, 10.74], [7.71, 9.76, 10.84], [1.97, 3.54, 11.23], [5.74, 3.42, 11.32], [3.88, 15.78, 11.44], [7.63, 15.76, 11.48], [5.7, 9.28, 12.01], [9.68, 9.3, 12.07], [3.84, 13.53, 12.14], [7.67, 13.51, 12.16], [7.78, 3.1, 12.49], [5.07, 7.05, 12.52], [2.62, 7.07, 12.54], [3.79, 3.03, 12.61], [0.69, 0.9, 13.28], [3.17, 0.86, 13.33], [9.6, 13.04, 13.42], [5.75, 13.02, 13.42], [5.72, 10.7, 13.84], [9.6, 10.72, 13.9], [7.72, 4.53, 14.38], [5.72, 5.8, 14.41], [1.98, 5.91, 14.51], [3.83, 4.41, 14.54], [7.64, 10.41, 15.15], [3.83, 10.48, 15.19], [7.64, 0.73, 15.45], [3.82, 0.67, 15.66], [9.55, 13.55, 15.75], [5.74, 13.66, 15.72], [7.7, 3.0, 16.23], [5.76, 7.11, 16.33], [3.85, 2.94, 16.38], [3.83, 12.49, 16.47], [1.92, 7.24, 16.48], [7.63, 12.4, 16.46], [5.56, 15.92, 16.46], [7.64, 8.51, 16.51], [3.9, 8.54, 16.52], [5.81, 3.4, 17.6], [1.93, 3.46, 17.63], [5.78, 5.66, 18.24], [1.93, 5.71, 18.3], [7.0, 9.57, 18.5], [4.56, 9.57, 18.5], [10.5, 16.18, 18.74], [3.89, 11.82, 18.72], [7.64, 11.83, 18.75], [5.03, 16.14, 18.75], [1.89, 2.04, 19.5], [5.85, 1.98, 19.49], [3.88, 6.04, 19.58], [7.68, 6.04, 19.58], [9.64, 12.34, 19.94], [5.74, 12.47, 20.01], [3.92, 8.25, 20.3], [7.64, 8.26, 20.3], [9.72, 14.68, 20.49], [5.71, 14.75, 20.58], [3.87, 2.37, 20.74], [7.71, 2.47, 20.84], [3.86, 4.62, 21.44], [9.63, 8.79, 21.41], [7.7, 4.7, 21.5], [5.77, 8.74, 21.61], [7.73, 15.16, 21.78], [9.65, 11.08, 21.95], [5.75, 11.08, 21.96], [3.84, 15.11, 21.96], [3.85, 1.02, 22.67], [7.7, 1.03, 22.71], [1.95, 5.12, 22.75], [5.76, 5.11, 22.76], [7.7, 11.54, 23.17], [3.85, 11.5, 23.31], [1.94, 7.41, 23.34], [5.76, 7.35, 23.46], [7.7, 13.81, 23.76], [3.84, 13.78, 23.9], [5.76, 1.51, 23.96], [1.94, 1.47, 24.03], [7.71, 7.82, 24.62], [3.83, 7.85, 24.66], [1.95, 3.75, 24.68], [5.75, 3.76, 24.68], [7.68, 10.15, 25.05], [9.59, 14.24, 25.12], [5.8, 14.24, 25.14], [3.86, 10.12, 25.26], [5.75, 0.15, 25.86], [7.7, 4.16, 25.95], [1.93, 0.1, 25.99], [3.84, 4.24, 26.01], [9.54, 10.54, 26.4], [5.85, 10.63, 26.44], [7.71, 6.44, 26.52], [3.83, 6.57, 26.6], [9.56, 12.78, 26.97], [5.79, 12.92, 27.08], [7.64, 0.54, 27.22], [3.89, 0.55, 27.26], [5.82, 7.04, 27.79], [1.86, 7.03, 27.82], [7.69, 2.79, 27.9], [3.85, 2.81, 27.92], [3.76, 13.24, 28.27], [6.46, 9.27, 28.28], [8.92, 9.26, 28.3], [7.75, 13.29, 28.37], [10.84, 15.42, 28.99], [8.37, 15.47, 29.08], [1.92, 3.29, 29.17], [5.78, 3.29, 29.18], [13.47, 10.66, 2.47], [17.33, 10.64, 2.53], [12.25, 6.74, 2.75], [14.69, 6.75, 2.75], [8.96, 0.19, 2.95], [15.35, 4.5, 2.98], [11.6, 4.48, 3.0], [14.19, 0.19, 3.02], [17.42, 14.33, 3.71], [13.4, 14.35, 3.72], [15.38, 10.3, 3.8], [11.57, 10.28, 3.82], [9.61, 3.99, 4.2], [13.5, 3.85, 4.26], [15.33, 8.09, 4.53], [11.62, 8.06, 4.54], [9.58, 1.66, 4.77], [13.55, 1.58, 4.85], [15.41, 13.99, 4.95], [11.55, 13.86, 5.09], [15.4, 11.73, 5.66], [9.62, 7.54, 5.66], [11.56, 11.63, 5.74], [13.48, 7.6, 5.85], [11.55, 1.18, 6.06], [9.6, 5.26, 6.21], [13.5, 5.25, 6.21], [15.43, 1.21, 6.22], [15.4, 15.3, 6.9], [11.55, 15.29, 6.96], [17.3, 11.21, 6.97], [13.5, 11.23, 6.99], [11.55, 4.8, 7.42], [15.4, 4.82, 7.55], [17.3, 8.93, 7.57], [13.49, 8.98, 7.69], [11.56, 2.53, 8.03], [15.41, 2.55, 8.15], [13.5, 14.82, 8.2], [17.3, 14.86, 8.26], [11.54, 8.51, 8.86], [15.41, 8.48, 8.9], [17.29, 12.58, 8.91], [13.49, 12.58, 8.93], [11.57, 6.19, 9.3], [9.66, 2.09, 9.37], [13.46, 2.09, 9.39], [15.38, 6.21, 9.5], [13.48, 16.18, 10.11], [11.54, 12.18, 10.2], [17.3, 16.22, 10.22], [15.4, 12.09, 10.26], [9.7, 5.8, 10.64], [13.4, 5.7, 10.7], [11.53, 9.89, 10.76], [15.4, 9.76, 10.85], [9.67, 3.56, 11.2], [13.45, 3.41, 11.34], [11.6, 15.8, 11.49], [15.34, 15.77, 11.51], [13.41, 9.3, 12.04], [17.37, 9.3, 12.06], [11.54, 13.54, 12.16], [15.38, 13.51, 12.16], [15.49, 3.07, 12.54], [12.78, 7.06, 12.53], [10.32, 7.07, 12.55], [11.48, 3.04, 12.6], [8.34, 0.92, 13.2], [10.8, 0.87, 13.25], [17.31, 13.04, 13.41], [13.46, 13.05, 13.44], [13.44, 10.73, 13.88], [17.31, 10.72, 13.88], [15.44, 4.55, 14.38], [13.42, 5.8, 14.42], [9.68, 5.9, 14.51], [11.52, 4.4, 14.54], [15.38, 10.49, 15.18], [11.53, 10.5, 15.2], [15.6, 0.78, 15.61], [11.26, 0.7, 15.58], [17.31, 13.66, 15.72], [13.45, 13.68, 15.75], [15.45, 3.07, 16.28], [13.46, 7.14, 16.32], [17.35, 15.93, 16.35], [11.54, 2.92, 16.37], [11.54, 12.52, 16.5], [9.62, 7.23, 16.47], [15.38, 12.51, 16.48], [13.52, 15.9, 16.56], [15.34, 8.55, 16.51], [11.59, 8.56, 16.52], [13.51, 3.39, 17.58], [9.59, 3.42, 17.59], [13.47, 5.66, 18.22], [9.61, 5.68, 18.28], [14.7, 9.59, 18.5], [12.26, 9.58, 18.51], [17.96, 16.14, 18.71], [11.6, 11.82, 18.74], [15.34, 11.84, 18.76], [12.94, 16.15, 18.85], [9.54, 1.99, 19.45], [13.58, 1.99, 19.48], [11.56, 6.02, 19.55], [15.37, 6.04, 19.58], [17.34, 12.33, 19.96], [13.46, 12.47, 20.03], [11.61, 8.24, 20.29], [15.33, 8.26, 20.3], [17.38, 14.66, 20.53], [13.46, 14.73, 20.66], [11.55, 2.32, 20.69], [15.42, 2.48, 20.85], [11.55, 4.59, 21.41], [17.33, 8.79, 21.42], [15.4, 4.71, 21.51], [13.46, 8.73, 21.61], [15.44, 15.14, 21.86], [17.35, 11.07, 21.96], [13.45, 11.07, 21.97], [11.54, 15.11, 21.98], [11.54, 1.02, 22.65], [15.41, 1.04, 22.72], [9.65, 5.11, 22.73], [13.44, 5.1, 22.74], [15.4, 11.53, 23.18], [11.55, 11.5, 23.3], [9.64, 7.4, 23.33], [13.45, 7.34, 23.45], [15.4, 13.79, 23.82], [11.54, 13.78, 23.91], [13.45, 1.5, 23.95], [9.64, 1.47, 24.02], [15.4, 7.82, 24.62], [11.53, 7.85, 24.65], [9.65, 3.75, 24.67], [13.45, 3.75, 24.68], [15.37, 10.14, 25.06], [17.3, 14.23, 25.14], [13.49, 14.24, 25.16], [11.56, 10.12, 25.25], [13.45, 0.15, 25.85], [15.4, 4.15, 25.95], [9.63, 0.1, 25.98], [11.54, 4.24, 26.01], [17.24, 10.53, 26.4], [13.54, 10.63, 26.45], [15.41, 6.44, 26.52], [11.53, 6.57, 26.6], [17.27, 12.78, 26.98], [13.49, 12.91, 27.1], [15.34, 0.53, 27.22], [11.59, 0.55, 27.26], [13.52, 7.03, 27.79], [9.57, 7.03, 27.82], [15.39, 2.79, 27.9], [11.55, 2.81, 27.92], [11.45, 13.24, 28.27], [14.16, 9.27, 28.28], [16.62, 9.26, 28.3], [15.45, 13.29, 28.37], [18.55, 15.42, 28.99], [16.08, 15.47, 29.08], [9.62, 3.29, 29.17], [13.48, 3.29, 29.18], [8.63, 15.44, 16.82], [10.34, 16.24, 16.67]]}, "notes_on_the_results": {"doubts": ["For B as an interstitial, or on a site beside an interstitial Si atom, in the perfect crystal: in r²SCAN, HSE06, DD-PBE0 and PBEsol, its lowest form has a filled level above the crystal's conduction edge, so the defect's own charge there may not be the cell's.", "For B as an interstitial, or on a site beside an interstitial Si atom, in the perfect crystal: in DD-PBE0, the program doubts its electronic state at its lowest form."]}, "run_times": ["search for forms and paths on the learned potential PET-MAD (385 atoms): 22,935 s on 16 vCPUs (Intel Xeon Platinum 8259CL).", "r²SCAN relaxations of forms, paths and saddles in the DFT code, 34 runs (385 atoms): 29 to 493 s each on one H100.", "search for forms and paths on the learned potential PET-MAD, 19 runs (217 to 385 atoms): 4 to 11,876 s each on 8 vCPUs (AMD EPYC, AMD EPYC 9755, Intel Xeon).", "force constants on the learned potential PET-MAD, from which DFT's optimiser starts, 10 runs (385 atoms): 210 to 761 s each on 8 vCPUs (AMD EPYC 9755).", "r²SCAN single point, with a search for lower electronic states, in the DFT code, 6 runs (385 atoms): 29 to 51 s each on one H100.", "HSE06 stresses of the perfect crystal, for its lattice, in the DFT code (2 atoms): 7 s on 16 vCPUs (AMD EPYC).", "HSE06 single point, with a search for lower electronic states, in the DFT code, 5 runs (216 to 385 atoms): 27 to 83 s each on one H100.", "r²SCAN electronic permittivity of the perfect crystal (2 atoms): 3 s on 16 vCPUs (AMD EPYC).", "DD-PBE0 stresses of the perfect crystal, for its lattice, in the DFT code (2 atoms): 12 s on 16 vCPUs (AMD EPYC).", "DD-PBE0 single point, with a search for lower electronic states, in the DFT code, 3 runs (385 atoms): 53 to 83 s each on one H100.", "PBEsol stresses of the perfect crystal, for its lattice, in the DFT code (2 atoms): 3 s on 16 vCPUs (AMD EPYC).", "PBEsol single point, with a search for lower electronic states, in the DFT code, 3 runs (385 atoms): 22 to 28 s each on one H100.", "r²SCAN single point, with a search for lower electronic states, in the DFT code (384 atoms): 252 s on 16 vCPUs (AMD EPYC).", "DD-PBE0 single point, with a search for lower electronic states, in the DFT code, 4 runs (216 to 384 atoms): 27 to 39 s each on one H200.", "PBEsol single point, with a search for lower electronic states, in the DFT code (384 atoms): 160 s on 16 vCPUs (AMD EPYC).", "r²SCAN band edges of the perfect crystal (2 atoms): 3 s on 16 vCPUs (AMD EPYC).", "HSE06 band edges of the perfect crystal (2 atoms): 5 s on 16 vCPUs (AMD EPYC).", "DD-PBE0 band edges of the perfect crystal (2 atoms): 5 s on 16 vCPUs (AMD EPYC).", "PBEsol band edges of the perfect crystal (2 atoms): 3 s on 16 vCPUs (AMD EPYC).", "r²SCAN relaxations of forms, paths and saddles in the DFT code, 13 runs (217 atoms): 221 to 12,190 s each on 8 vCPUs (AMD EPYC, Intel Xeon).", "r²SCAN single point, with a search for lower electronic states, in the DFT code, in which at least one calculation stopped for want of memory (217 atoms): 717 s on 8 vCPUs (Intel Xeon).", "r²SCAN single point, with a search for lower electronic states, in the DFT code (217 atoms): 20 s on one H200.", "r²SCAN single point, with a search for lower electronic states, in the DFT code, 5 runs (216 to 217 atoms): 214 to 1,197 s each on 8 vCPUs (AMD EPYC).", "HSE06 single point, with a search for lower electronic states, in the DFT code, 2 runs (217 atoms): 22 to 25 s each on one H200.", "PBEsol single point, with a search for lower electronic states, in the DFT code, in which at least one calculation stopped for want of memory (217 atoms): 297 s on 8 vCPUs (AMD EPYC).", "PBEsol single point, with a search for lower electronic states, in the DFT code (217 atoms): 17 s on one H200.", "PBEsol single point, with a search for lower electronic states, in the DFT code, 2 runs (216 to 217 atoms): 182 to 428 s each on 8 vCPUs (AMD EPYC, Intel Xeon)."]}